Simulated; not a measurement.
{"formula": "Li5SbO5", "space_group": "C2/m", "property": "electric field gradients and quadrupole couplings", "method": {"name": "r²SCAN", "program": "dft", "known_error": "In our tests on 74 crystals, 83 quadrupole couplings of various elements lay typically 10% from the measured ones, and within 25% four times in five, though small ones can be far off."}, "notes": ["The gradients are for atoms at rest. Vzz is the tensor's principal value of largest size. A coupling is the size of eQVzz/h, for the isotope's tabulated quadrupole moment Q (Stone, IAEA, INDC(NDS)-0833, 2021). A site's number counts its element's sites in the structure's order.", "Spin–orbit coupling is left out, which can move the gradients at and beside Sb. In our tests it moved some heavy elements' by next to nothing, and Bi's in Bi₂Se₃ by over half.", "The remaining notes are on the crystal's structure and ground state.", "The gap in r²SCAN is typically 20 to 30% too narrow, by our tests."], "caution": "Some of these results are doubtful; see the notes after them.", "structure": {"cell": {"a": 9.676, "b": 4.006, "c": 5.794, "beta": 108.88}, "sites": [["Li", "2a", 0, 0, 0], ["Li", "4i", 0.2867, 0, 0.1555], ["Li", "4i", 0.3108, 0, 0.6401], ["Sb", "2c", 0, 0, 0.5], ["O", "2d", 0, 0.5, 0.5], ["O", "4i", 0.1446, 0, 0.3264], ["O", "4i", 0.1571, 0, 0.8174]], "relaxed_in": "r²SCAN", "starting_structure": "a measured one from the Crystallography Open Database"}, "values": {"sites": {"Li1": {"Vzz_1e21_V_per_m2": 0.46, "asymmetry": 0.4, "isotope": "7Li", "quadrupole_coupling_size_MHz": 0.448, "highest_NQR_line_MHz": 0.23}, "Li2": {"Vzz_1e21_V_per_m2": -0.13, "asymmetry": 0.68, "isotope": "7Li", "quadrupole_coupling_size_MHz": 0.126, "highest_NQR_line_MHz": 0.068}, "Li3": {"Vzz_1e21_V_per_m2": -0.134, "asymmetry": 0.83, "isotope": "7Li", "quadrupole_coupling_size_MHz": 0.129, "highest_NQR_line_MHz": 0.072}, "Sb": {"Vzz_1e21_V_per_m2": 16.3, "asymmetry": 0.1, "Vzz_axis": "along b (towards a neighbouring O)", "isotope": "121Sb", "quadrupole_coupling_size_MHz": 214, "highest_NQR_line_MHz": 64.0}, "O1": {"Vzz_1e21_V_per_m2": 10.9, "asymmetry": 0.09, "isotope": "17O", "quadrupole_coupling_size_MHz": 6.76, "highest_NQR_line_MHz": 2.02}, "O2": {"Vzz_1e21_V_per_m2": 7.53, "asymmetry": 0.14, "isotope": "17O", "quadrupole_coupling_size_MHz": 4.66, "highest_NQR_line_MHz": 1.39}, "O3": {"Vzz_1e21_V_per_m2": 7.92, "asymmetry": 0.02, "isotope": "17O", "quadrupole_coupling_size_MHz": 4.9, "highest_NQR_line_MHz": 1.47}}}, "ground_state": {"method": "r²SCAN", "program": "dft", "energy_above_hull_meV_per_atom": 0, "magnetic_order": "none"}, "notes_on_the_results": {"notes": ["By Löwdin's projections, Sb's p orbital along the axis of Vzz holds 0.60 electrons, and the two across it 0.62 each on average. These counts move charge from anions to cations, so they compare only between sites with like neighbours, and to about 0.03 electron. In our tests an imbalance of under 0.2 electron followed the gradient poorly.", "Where the asymmetry is near 1, Vzz's sign and axis say little."]}, "run_times": {"this_property": ["r²SCAN single point with electric field gradients (11 atoms, 392 k-points): 11 s on 4 vCPUs (AMD EPYC).", "r²SCAN single point (11 atoms, 392 k-points): 13 s on 4 vCPUs (AMD EPYC).", "Together these used 96 vCPU-seconds."]}}